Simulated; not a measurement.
{"formula": "Ni3Pt3Ga2", "space_group": "Pmmm", "property": "magnetic moments under pressure", "method": {"name": "r²SCAN, from cells of slightly less and more volume with the shape and atoms relaxed, at 0 K", "program": "dft", "known_error": "In our tests of r²SCAN on three strongly magnetic metals, the net moment's fall with pressure was within 12% of the measured one in two of them, but three times too small in YFe₂, and in 29 crystals whose d ln m/d ln V was 1 or more, another meta-GGA found no magnetic order in half, and typically differed by a factor of two in the rest."}, "notes": ["The values leave out spin–orbit coupling.", "The remaining notes are on the crystal's structure and ground state.", "r²SCAN can give a metal moments that are too large, or that the real one lacks, and can choose the wrong order."], "caution": "The crystal's structure or ground state is in some doubt; see the notes after the results.", "structure": {"cell": {"a": 3.807, "b": 3.834, "c": 7.218}, "sites": [["Ni", "1a", 0, 0, 0], ["Ni", "2s", 0.5, 0, 0.2433], ["Pt", "1c", 0, 0, 0.5], ["Pt", "1f", 0.5, 0.5, 0], ["Pt", "1h", 0.5, 0.5, 0.5], ["Ga", "2r", 0, 0.5, 0.2438]], "relaxed_in": "r²SCAN", "starting_structure": "a calculated one from the Alexandria database"}, "values": {"log_moment_slope_with_log_volume": 1.2, "hydrostatic_bulk_modulus_GPa": 215}, "ground_state": {"method": "r²SCAN", "program": "dft", "energy_above_hull_meV_per_atom": 14, "magnetic_order": "ferromagnetic", "kind_of_order_is_decided_in_this_method": false}, "notes_on_the_results": {"notes": ["With 2% less and more volume (steps of 0.02 in ln V), and the shape and atoms relaxed, in the same magnetic order, the pressure changes by +4.53 and −4.09 GPa, which is a bulk modulus of 215 GPa. Each 1% of volume changes a by 0.29%, b by 0.33% and c by 0.38%.", "The integral of the spin density's size, which is 0.31 μB per atom, changes by −2.37% when squeezed and by +2.43% when stretched, so d ln m/d ln V is 1.20. The net moment changes by −0.028 and +0.028 μB per formula unit.", "The remaining notes are on the crystal's structure and ground state.", "The magnetic order is undecided, since the lowest states are too close to rank with confidence."]}, "run_times": {"this_property": ["r²SCAN relaxation in a fixed cell, 6 runs (8 atoms, 810 k-points, spin-polarised): from 15 s (2 steps) to 27 s (4 steps) on 16 vCPUs (AMD EPYC), summing to 2.0 min."]}}